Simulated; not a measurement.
{"formula": "La5Rh2Pt2", "space_group": "Cmce", "property": "relaxed structure and formation energy", "method": {"name": "r²SCAN", "program": "our DFT code", "known_error": "On alloys and other crystals with few anions or none in our tests, it missed measured formation enthalpies by 0.05 eV per atom and volumes by 1.5% on average. Its competing phases and elements may have used any of our builds. Put on one zero, their energies agreed within 0.13 meV per atom in nine of ten, but about one magnetic run in fifty ended in another state."}, "notes": ["A learned potential took the relaxation's first steps, and DFT finished it. No distortion of lower symmetry was looked for, except any that an order of spins or orbitals brings, so the crystal may be unstable against one.", "The values with spin–orbit coupling rest on a further run, with no atom moved. All the others leave it out. In our tests on six compounds, our DFT code and VASP differed by 0.01 eV per atom on average in the coupling's effect on the formation energy.", "The hull is built from a list of measured and predicted phases of these elements, in the same method. Most of those were relaxed by a learned potential and then loosely by DFT, which in a few left the potential's cell as it was.", "In our tests the cohesive energies of 22 transition metals missed by 0.4 eV per atom on average, and a compound carries its elements' errors in proportion.", "The states at the Fermi level are averaged over about 0.1 eV.", "A label such as La1 counts that element's sites, in the structure's order.", "The formation energy is relative to double hcp La, fcc Rh and fcc Pt.", "Our list of phases has no other structure of this formula, so none was compared."], "values": {"formation_energy_eV_per_atom": -0.924, "energy_above_hull_meV_per_atom": 32, "cohesive_energy_eV_per_atom": 5.58, "band_gap_eV": 0.0, "states_at_fermi_level_per_eV_per_atom": 0.51, "unenhanced_sommerfeld_coefficient_mJ_per_K2_per_mol_of_atoms": 1.21, "density_g_per_cm3": 9.2, "volume_Å3_per_atom": 25.88, "magnetic_order": "none", "formation_energy_with_spin_orbit_eV_per_atom": -0.906, "band_gap_with_spin_orbit_eV": 0.0, "states_at_fermi_level_with_spin_orbit_per_eV_per_atom": 0.49, "dimensions_of_bonding": 3, "is_polar": false, "nearest_neighbours_Å": {"Rh–Rh": 2.91, "La–Rh": 3.02, "La–Pt": 3.06}, "neighbours": {"La1": "4 Rh (2 at 3.07 and 2 at 3.08 Å), 2 Pt at 3.08 Å and 8 La (4 at 3.54 and 4 at 3.59 Å)", "La2": "3 Rh (1 at 3.02, 1 at 3.11 and 1 at 3.18 Å), 3 Pt (1 at 3.06, 1 at 3.07 and 1 at 3.12 Å) and 4 La at 3.54 to 3.77 Å", "Rh": "1 Rh at 2.91 Å and 8 La at 3.02 to 3.18 Å", "Pt": "7 La at 3.06 to 3.12 Å"}, "lowest_mixture_of_other_formulas": [{"formula": "La4Rh3", "space_group": "I-43d", "share_of_atoms": 0.518, "formation_energy_eV_per_atom": -0.736, "structure_is_from": "the Materials Project"}, {"formula": "La4Pt3", "space_group": "R-3c", "share_of_atoms": 0.259, "formation_energy_eV_per_atom": -1.126, "structure_is_from": "Alexandria"}, {"formula": "LaPt", "space_group": "Cmcm", "share_of_atoms": 0.222, "formation_energy_eV_per_atom": -1.273, "structure_is_from": "the Materials Project"}], "energy_above_that_mixture_meV_per_atom": 32}, "structure": {"cell": {"a": 15.124, "b": 7.884, "c": 7.812}, "sites": [["La", "4a", 0, 0, 0], ["La", "16g", 0.1359, 0.1734, 0.3343], ["Rh", "8f", 0, 0.1324, 0.6294], ["Pt", "8d", 0.2034, 0, 0]], "relaxed_in": "r²SCAN", "before_relaxation": {"source": "a calculated one from the Alexandria database", "space_group": "Cmce", "cell": {"a": 15.17, "b": 7.905, "c": 7.843}, "sites": [["La", "4a", 0, 0, 0], ["La", "16g", 0.136, 0.1729, 0.335], ["Rh", "8f", 0, 0.1329, 0.6306], ["Pt", "8d", 0.2029, 0, 0]]}}, "notes_on_the_results": {"notes": ["The relaxed crystal is itself among the listed phases, one from Alexandria.", "No lower state came from starting with parallel spins."]}, "run_times": {"relaxation_and_ground_state": ["The learned potential PET-MAD, first guess at the structure, which DFT may not use (18 atoms): 11 s on 4 vCPUs (Intel Xeon).", "Our DFT code, r²SCAN single point, 2 runs (18 atoms): 30 s (90 k-points, light settings) and 36 s (3×3×3 k-mesh, spin-polarised) on 4 vCPUs (Intel Xeon).", "Our DFT code, r²SCAN single point, 3 runs (18 atoms): from 9 s (90 k-points, spin-polarised, light settings) to 30 s (200 k-points) on 16 vCPUs, summing to 66 s.", "Our DFT code, r²SCAN relaxation (18 atoms, 90 k-points, 6 steps): 40 s on 16 vCPUs (Intel Xeon).", "Our DFT code, r²SCAN single point with band energies (18 atoms, 90 k-points, bands at 95 k-points): 78 s on 16 vCPUs (Intel Xeon).", "Our DFT code, r²SCAN single point with density of states (18 atoms, 48 k-points, 384-point k-mesh for the density of states): 33 s on 16 vCPUs (Intel Xeon).", "Our DFT code, r²SCAN+SOC single point with density of states (18 atoms, 48 k-points, 384-point k-mesh for the density of states): 3.2 min on 16 vCPUs (Intel Xeon).", "Together these used 1.9 vCPU-hours."]}}